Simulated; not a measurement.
{"formula": "Ba3La2UN6", "space_group": "C2/m", "property": "refractive index and optical absorption", "method": {"name": "r²SCAN by independent particles, moved to HSE06's gap, without excitons, local fields, phonons or spin–orbit coupling", "program": "dft", "known_error": "In our tests on 54 crystals with direct gaps over 1.2 eV, it missed the refractive index measured below the gap by 3% on average, while Abbe numbers were about a quarter too high, and absorption near the edge was often only half the measured."}, "notes": ["The onsets share the error of HSE06's gap. In our three tests on gaps that end in an empty f level, HSE06 without spin–orbit coupling lay 0 to 1.1 eV above the measured optical gap.", "Coordinates of k are in the reciprocal axes of the conventional cell.", "The remaining notes are on the crystal's structure and ground state.", "In our tests against measurement, r²SCAN bound U₂N₃ too strongly, by 0.12 to 0.15 eV per atom, though it had UN's formation energy right.", "With spin–orbit coupling a gap in r²SCAN is usually too narrow, so it needn't be nearer the real one than the gap without."], "caution": "Some of these results are doubtful; see the notes after them.", "values": {"refractive_index_at_long_wavelengths": 2.72, "electronic_permittivity": 7.41, "refractive_index_at_589_nm": 2.98, "refractive_index_at_589_nm_by_polarisation": {"at 14° from c": 2.92, "at 32° from a": 2.99, "along b": 3.02}, "birefringence_at_long_wavelengths": 0.029, "birefringence_at_589_nm": 0.101, "abbe_number": null, "onset_of_direct_absorption_at_1_per_μm_eV": 1.57, "onset_above_band_gap_eV": 0.45, "onset_of_direct_absorption_at_10_per_μm_eV": 2.04, "direct_absorption_at_589_nm_per_μm": 11, "efficiency_of_an_ideal_solar_cell_0.5_μm_thick_by_direct_absorption_percent": 22.7}, "structure": {"cell": {"a": 6.473, "b": 11.2, "c": 6.706, "beta": 108.18}, "sites": [["Ba", "2a", 0, 0, 0], ["Ba", "4g", 0, 0.3345, 0], ["La", "4h", 0, 0.1662, 0.5], ["U", "2d", 0, 0.5, 0.5], ["N", "4i", 0.2709, 0, 0.7067], ["N", "8j", 0.2075, 0.3569, 0.6893]], "relaxed_in": "r²SCAN", "starting_structure": "a calculated one from the Alexandria database"}, "ground_state": {"method": "r²SCAN", "program": "dft", "energy_above_hull_meV_per_atom": 0, "magnetic_order": "none"}, "notes_on_the_results": {"notes": ["Every transition is moved up by 0.69 eV, which makes the least direct gap 1.13 eV, as in HSE06. That is also its band gap.", "The transition across r²SCAN's least direct gap, at the zone-boundary point k = (0.5, 0.5, −0.5), is weak: its Kane energy 2|p|²/m is 0.01 eV, as a mean over polarisations. The first transition at that point whose mean Kane energy is 1 eV or more lies 3.04 eV higher.", "Direct absorption that is under 1 per μm, but can still matter in a thick piece, begins at the least direct gap of 1.13 eV.", "Some polarisation reaches 1 per μm at 1.56 eV, and at 1.72 eV all of them do, a spread of 0.16 eV. The first polarisation lies along b and the last at 47° from c, 90° apart.", "Up to 8 eV, the mean ε₂, smoothed by 0.1 eV, has a peak of 6.0 at 5.8 eV.", "Light of 589 nm lies above the direct gap, so the index there is the real part of a complex one, which we haven't tested and which can change fast with the wavelength. The mean index doesn't rise from 656 nm to 486, where it is 3.11 and 2.85, so it has no Abbe number.", "Sunlight (AM1.5G) offers 43.6 mA/cm² above the band gap of 1.13 eV, of which a film 500 nm thick on a mirror, with no reflection at its front, absorbs 30.0. With only the radiative loss of a perfect absorber with that gap, a film's efficiency would be 22.7%. That is as uncertain as the absorption near the edge.", "The shift exceeds the gap that it corrects, so the strength of the absorption near the edge is uncertain. With an empty 5f shell, the real absorption can begin far under HSE06's gap. UO₃'s begins about 1 eV under it (Wei et al., Chem. Sci. 16, 6744, 2025), and uranyl salts absorb from 2.5 eV (Skrodzki et al., Sci. Rep. 8, 11629, 2018), though our HSE06 gives UO₂F₂ a gap of 5.0 eV. If p, d or f levels of uranium form a band edge, spin–orbit coupling mixes them, which can brighten a weak or forbidden transition, though not one that parity forbids, and can shrink the spread between polarisations. r²SCAN misplaces the f levels of La and uranium, so the transitions from or to them are unreliable.", "Spin–orbit coupling, which is left out, narrows the least direct gap by 0.13 eV, and may move the onsets by as much.", "The remaining notes are on the crystal's structure and ground state.", "In r²SCAN, a gap as narrow as this crystal's is often half the real one, or less."]}, "run_times": {"this_property": ["HSE06 single point with band energies (12 atoms, 84 k-points, bands at 5 k-points): 5.5 min on 16 vCPUs (Intel Xeon).", "r²SCAN single point with independent-particle optics (12 atoms, 160 k-points, 80-point k-mesh for the optics, 145 bands, k·p interpolation between the k-points): 2.9 min on 4 vCPUs (Intel Xeon).", "r²SCAN single point with independent-particle optics (12 atoms, 160 k-points, 1 k-point for the optics, 66 empty bands): 88 s on 4 vCPUs (Intel Xeon).", "Together these used 1.8 vCPU-hours."]}}